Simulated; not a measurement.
{"formula": "Y3Ni2", "space_group": "Cmmm", "property": "optical response and colour of a metal", "method": {"name": "r²SCAN", "program": "dft", "known_error": "In our tests on 21 metals, its reflectance near 633 nm missed the measured one by 4 percentage points in the median, but by 19 to 28 in copper, TiN and AuAl₂, and in an earlier test by 38 in VN."}, "notes": ["The spectrum is that of independent particles, without local fields or spin–orbit coupling. The free electrons' damping isn't calculated, but taken as 0.1 eV. The transitions between bands are smeared by 0.1 eV, and their lifetimes, which would smooth peaks and dips, are left out.", "A reflectance is a flat surface's at normal incidence, and the colour is that of its mirror reflection in daylight. They and ε are means over polarisations. The film is free-standing and has that mean ε, and the sunlight is AM1.5G. The sphere is far smaller than the wavelength, and a value for a range is a mean over photon energy.", "These are the figures of the magnetic order that is given, and can change much with that order. The plasma energy and colour can be far off if the moments are false.", "The lowest plasmon is taken as the first energy at which ε₁ rises through zero with an ε₂ under 2, or under 5 if that zero is sharp. The strongest peak of energy loss can lie far higher. Over 8 eV ε₁ often grazes zero, so the plasmon can be many eV wide, and another zero could have counted. Its energy hasn't been tested against measurement.", "The remaining notes are on the crystal's structure and ground state.", "r²SCAN can give a metal moments that are too large, or that the real one lacks, and can choose the wrong order."], "values": {"unscreened_plasma_energy_of_free_electrons_eV": 3.42, "least_unscreened_plasma_energy_over_polarisations_eV": 2.71, "polarisation_of_plasmon_and_onset": "along a", "lowest_plasmon_eV": 12.26, "interband_onset_eV": null, "reflectance_percent": {"450 nm": 53, "550 nm": 54, "633 nm": 59, "650 nm": 59}, "permittivity_at_633_nm": {"ε1": -4.9, "ε2": 19}, "interband_ε2": {"0.5 eV": 54, "0.75 eV": 39, "1 eV": 30, "1.25 eV": 26, "1.5 eV": 23, "2 eV": 18, "3 eV": 11, "5 eV": 4.8}, "plasmonic_quality_−ε1/ε2_at_633_nm": 0.26, "colour_CIELAB": {"L*": 79, "a*": 3, "b*": 2, "C*": 3}, "sunlight_absorbed_by_an_opaque_piece_percent": 41, "daylight_through_a_10_nm_film_percent": 27, "width_of_hyperbolic_range_eV": 0.0, "absorption_of_a_small_sphere_in_water_um2_per_um3": {"400 to 700 nm": 19, "700 to 1350 nm": 5.8}, "mean_interband_ε2_from_800_to_2500_nm": 33}, "structure": {"cell": {"a": 4.246, "b": 14.359, "c": 3.754}, "sites": [["Y", "2a", 0, 0, 0], ["Y", "4j", 0, 0.3461, 0.5], ["Ni", "4i", 0, 0.1996, 0]], "relaxed_in": "r²SCAN", "starting_structure": "a calculated one from the Alexandria database"}, "ground_state": {"method": "r²SCAN", "program": "dft", "energy_above_hull_meV_per_atom": 32, "magnetic_order": "ferromagnetic"}, "notes_on_the_results": {"notes": ["The free electrons' plasma energy is 3.42 eV (4.0 along a, 2.7 along b and 3.4 along c). The plasmon is given for light polarised along a, where the crystal conducts best. That polarisation's ε₁ first rises through zero at 4.03 eV, but with an ε₂ of 6.1 that is too damped to count as a plasmon. The lowest zero that is sharp, or has little loss, is the plasmon at 12.26 eV.", "Up to 8 eV, the mean ε₂ of the transitions between bands has a local peak of 2.9 at 7.6 eV. For light polarised along a, the ε₂ of the transitions between bands is already over 1 at 0.3 eV, the lowest energy that is looked at, so no onset is given. A clear window, in which it stays under 1 just above the plasmon, is looked for only where the plasmon lies under 5 eV.", "At 633 nm, depending on the polarisation, it reflects 60% along a, 57% along b and 60% along c, a contrast of 3 points.", "The absorption of a small sphere of it in water has no strong, clear peak between 0.5 and 5 eV, but rises to 97 μm² per μm³ by 5 eV. The sphere's plasmon needs ε₁ near −3.5 and a small ε₂.", "From 1.44 eV to 1.83 eV, ε₁ is negative for one polarisation and positive for another, and that is the widest of several such stretches. But to count as hyperbolic it has to be larger in size than ε₂ in both, and no such range is 0.05 eV wide. Within that stretch it comes nearest at 1.68 eV, where ε is −2.6 + 20i along a, 2.5 + 23i along b and −5.5 + 23i along c.", "The remaining notes are on the crystal's structure and ground state.", "Another structure of this formula, a measured one (COD 2106470) in space group P4_12_12, lies 30 meV per atom below the crystal."]}, "run_times": {"this_property": ["r²SCAN single point with independent-particle optics (5 atoms, 792 k-points, 396-point k-mesh for the optics, 94 bands, k·p interpolation between the k-points, spin-polarised): 77 s on 4 vCPUs (AMD EPYC)."]}}